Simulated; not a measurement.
{"property": "core-level binding energies and their shifts (XPS)", "surface": "bare Ta(110)", "species": "What this step leaves on the surface.", "step": "Ligand's decomposition on a metal, on bare Ta(110): first OMe is adsorbed alone; and in this step it breaks at its C–H bond", "equation": "OMe* → H₂C=O* + H*", "notation": "A star marks what is bound to the surface.", "molecules": ["MeOH, methanol"], "structure_from": "r²SCAN+rVV10 in our DFT code relaxed it, after a search with a learned potential. In that functional the step's energy is -0.76 eV, where a negative one is downhill. That doesn't show that the step occurs, and the product may have lower forms.", "series": ["Core levels after a step on several surfaces: first OMe is adsorbed alone; and in this step it breaks at its C–H bond, changing the surface", "Core levels after a step on bare Ta(110): first L is adsorbed alone; and in this step it breaks at its C–H bond, changing the ligand L"], "slab": "The slab was cut from the bulk crystal, with 4 atomic layers. The lowest 2 are held at the bulk's places. Here its cell has 64 Ta, C, O and 3 H in all, on 1.23 nm², which makes 0.81 of the added species per nm².", "definition": "A binding energy is the energy that takes one electron out of that atom's core shell, with the other electrons relaxed and the nuclei held, as in the main line of an X-ray photoelectron spectrum (XPS). It counts from the Fermi level. For a shift from a gas, the clean face's work function is added. A shift is this line less the other, so that a positive one is a higher binding energy. Its initial-state part is the change in the depth of the shell's Kohn–Sham level without a hole, and its final-state part is the rest, which is negative where the hole is better screened. Satellites, multiplets and vibrations are left out.", "method": "Plane-wave PAW DFT in VASP 6.6.1, in r²SCAN, RPBE and PBEsol, all on that one structure, with a cutoff of 450 eV, real-space projectors, Gaussian smearing of 0.15 eV, a shifted 3×3 mesh, and the Coulomb kernel cut off across the vacuum. The PAW files are Ta_pv, C, O and H. Each energy is the difference of two self-consistent total energies, with and without the hole (ΔSCF). The hole is spherical and has no spin, and the rest of the core is frozen. The runs have no spin. The electron goes to the Fermi level. Our own classical correction, for a charge and its mirror image with the calculated dipole, takes out the repulsion of the hole's periodic images. Charges are Bader's, from critic2, and count the hole's own. They're only a rough guide to a shift, since a hole makes its atom's basin swell, and the border between two atoms of one element moves easily. So a species' gain of Bader electrons overstates what the hole draws from the slab, most of all where its atom is bonded to the surface. A bond here is a distance within about 0.4 Å of the sum of two covalent radii.", "scale": "The calculation gives only differences, so each functional is made to match one measured line of each element, which no shift depends on: O 1s at 539.9 eV in H2O gas (as given by Ozaki et al., 2016); C 1s at 290.84 eV in CH4 gas (as given by Wang and Chong, 2025); Ta 4f7/2 at 21.6 eV from the Fermi level in tantalum (as given by the X-Ray Data Booklet).", "known_errors": "Our lab check was on faces of metals, clean and with atoms or small molecules. r²SCAN missed 19 measured shifts of the substrate's own top atoms by 0.07 eV on average, or 20% of their mean size (RPBE by 0.06 eV and PBEsol by 0.06 eV), and by 0.1 at most, and had the right sign in 15 of the 15 of 0.2 eV or more. It missed 34 binding energies by 0.20 eV on average, or 0.05% (RPBE by 0.26 eV and PBEsol by 0.27 eV), and by 0.7 at most. In a change of those from one species or surface to another it missed by 0.29 eV, or 23% of the changes' mean size. That met our own marks. On the molecules by which we chose the PAW files, r²SCAN's shifts differed on average from those of all-electron PySCF, whose whole core relaxes, by 0.03 eV for O (2%; 8 molecules; 0.05 eV in the final-state part alone), 0.05 eV for C (1%; 10 molecules; 0.03 eV in the final-state part alone) and 0.19 eV for Ta (6%; 3 molecules; 0.07 eV in the final-state part alone). In tests on Al, Cu or Ru, a line moved by 0.02 eV on average and 0.07 at most with the holes twice as far apart, at the same coverage (6 holes, in PBEsol); by 0.01 eV on average and 0.02 at most with a finer k-mesh (6 holes, in PBEsol); by 0.04 eV on average and 0.14 at most with a cutoff of 600 eV and exact projectors (6 holes, in r²SCAN). At the top of a tall species the holes' distance moved one by 0.11 eV. No thicker slab of a metal was tested. No shift of a surface species from a free molecule was checked against measurements, and such a one also has the error of the face's vacuum level. The lines are for this coverage, and include the field of the species in the other cells. In three PBEsol tests outside metals, a quarter of the coverage moved a line by 0.14 to 0.37 eV, or 14 to 27% of the species' change to the vacuum level. A line also depends on its structure: bonds 0.02 Å shorter moved one molecule's Hf 4f by 0.22 eV.", "substrate": {"about": "Its own lines are of a hole in a supercell of 64 atoms of the bulk crystal, at the slab's calculated lattice. The scales' crystals have lattices of their own, so even a pure metal's line can differ a little from the one that sets its scale.", "binding_energy_eV": {"Ta 4f7/2": {"r²SCAN": 21.57, "RPBE": 21.57, "PBEsol": 21.57}}, "clean_face's_work_function_eV": {"r²SCAN": 4.89, "RPBE": 4.66, "PBEsol": 4.88}, "work_function_with_the_species_in_r²SCAN_eV": 4.59}, "lines": [{"line": "O 1s", "atom": "O1", "which_is": "O in CH2O, bonded to C, and to 2 Ta of the surface", "atoms_like_it_with_itself": 1, "bond_lengths_ang": {"C": [1.48], "surface Ta": [2.08, 2.16]}, "height_over_the_clean_face's_outermost_heavy_atom_ang": 1.5, "binding_energy_eV": {"r²SCAN": 531.48, "RPBE": 531.52, "PBEsol": 531.69}, "shifts": [{"from": "free MeOH's O bonded to H and C", "eV": {"r²SCAN": -2.73, "RPBE": -2.91, "PBEsol": -2.61}, "initial-state_part_in_r²SCAN_eV": 2.1, "final-state_part_in_r²SCAN_eV": -4.83}], "in_r²SCAN": {"bader_charge_without_and_with_the_hole_e": [-1.17, -0.76], "species'_gain_of_bader_electrons_with_the_hole": 0.6, "correction_for_the_hole's_images_already_included_eV": 0.0}}, {"line": "C 1s", "atom": "C2", "which_is": "C in CH2O, bonded to 2 H and O, and to 2 Ta of the surface", "atoms_like_it_with_itself": 1, "bond_lengths_ang": {"H": [1.09, 1.14], "O": [1.48], "surface Ta": [2.27, 2.49]}, "height_over_the_clean_face's_outermost_heavy_atom_ang": 1.7, "binding_energy_eV": {"r²SCAN": 285.24, "RPBE": 285.27, "PBEsol": 285.36}, "shifts": [{"from": "free MeOH's C bonded to 3 H and O", "eV": {"r²SCAN": -2.37, "RPBE": -2.5, "PBEsol": -2.24}, "initial-state_part_in_r²SCAN_eV": 1.73, "final-state_part_in_r²SCAN_eV": -4.1}], "in_r²SCAN": {"bader_charge_without_and_with_the_hole_e": [-0.2, -0.83], "species'_gain_of_bader_electrons_with_the_hole": 0.65, "correction_for_the_hole's_images_already_included_eV": 0.0}}, {"line": "Ta 4f7/2", "atom": "Ta3", "which_is": "surface Ta bonded to H and 10 Ta, and to C of the species", "atoms_like_it_with_itself": 2, "bond_lengths_ang": {"H": [2.01], "Ta": "2.80 to 3.33", "species C": [2.49]}, "height_over_the_clean_face's_outermost_heavy_atom_ang": 0.1, "binding_energy_eV": {"r²SCAN": 22.06, "RPBE": 22.03, "PBEsol": 22.03}, "shifts": [{"from": "the substrate's own line", "eV": {"r²SCAN": 0.49, "RPBE": 0.47, "PBEsol": 0.46}, "initial-state_part_in_r²SCAN_eV": 0.55, "final-state_part_in_r²SCAN_eV": -0.06}], "in_r²SCAN": {"bader_charge_without_and_with_the_hole_e": [0.39, -0.33], "range_of_the_like_atoms'_initial-state_shifts_from_this_one_eV": [0.0, 0.06], "correction_for_the_hole's_images_already_included_eV": 0.0}}, {"line": "Ta 4f7/2", "atom": "Ta4", "which_is": "surface Ta bonded to H and 10 Ta", "atoms_like_it_with_itself": 2, "bond_lengths_ang": {"H": [2.04], "Ta": "2.78 to 3.30"}, "height_over_the_clean_face's_outermost_heavy_atom_ang": 0.0, "binding_energy_eV": {"r²SCAN": 22.01, "RPBE": 21.98, "PBEsol": 21.99}, "shifts": [{"from": "the substrate's own line", "eV": {"r²SCAN": 0.45, "RPBE": 0.42, "PBEsol": 0.42}, "initial-state_part_in_r²SCAN_eV": 0.55, "final-state_part_in_r²SCAN_eV": -0.1}], "in_r²SCAN": {"bader_charge_without_and_with_the_hole_e": [0.08, -0.62], "correction_for_the_hole's_images_already_included_eV": 0.0}}, {"line": "Ta 4f7/2", "atom": "Ta5", "which_is": "surface Ta bonded to 10 Ta, and to O of the species", "atoms_like_it_with_itself": 2, "bond_lengths_ang": {"Ta": "2.81 to 3.45", "species O": [2.08]}, "height_over_the_clean_face's_outermost_heavy_atom_ang": 0.1, "binding_energy_eV": {"r²SCAN": 22.3, "RPBE": 22.25, "PBEsol": 22.25}, "shifts": [{"from": "the substrate's own line", "eV": {"r²SCAN": 0.74, "RPBE": 0.68, "PBEsol": 0.68}, "initial-state_part_in_r²SCAN_eV": 0.79, "final-state_part_in_r²SCAN_eV": -0.05}], "in_r²SCAN": {"bader_charge_without_and_with_the_hole_e": [0.32, -0.37], "correction_for_the_hole's_images_already_included_eV": 0.0}}], "agreement_of_the_functionals": {"shifts_whose_sign_they_agree_on": 5, "shifts_whose_sign_they_disagree_on": 0, "their_mean_span": "0.13 eV, or 10% of the shifts' mean size"}, "clean_face's_top_atoms'_binding_energies_in_r²SCAN_eV": ["Ta bonded to 10 Ta, 0.0 Å deep: 21.91", "Ta bonded to 14 Ta, 2.2 Å deep: 21.58"], "structure": {"about": "In Å, with z along the outward normal. The atoms with lines are numbered, and the rest of the species and the slab's nearest atoms follow.", "cell_ang": [[11.41, 0.0, 0.0], [-3.803, 10.757, 0.0], [0.0, 0.0, 20.0]], "atoms": ["O1 0.00 0.00 0.00", "C2 0.63 -1.32 0.23", "Ta3 2.30 -2.13 -1.43", "Ta4 5.20 -2.22 -1.44", "Ta5 1.41 0.57 -1.42", "H 1.33 -1.25 1.06", "H -0.20 -1.97 0.64", "H 3.70 -3.13 -0.39", "Ta -0.55 -2.27 -1.46", "Ta -1.55 0.53 -1.40", "Ta 4.24 -3.52 -3.71", "Ta 3.28 -0.84 -3.71", "Ta 2.34 1.86 -3.74", "Ta 1.38 -3.52 -3.70", "Ta 6.14 -0.84 -3.72", "Ta 8.02 -2.15 -1.49", "Ta 0.43 -0.83 -3.70", "Ta 0.38 3.24 -1.51", "Ta 4.26 0.49 -1.48", "Ta 6.20 -4.92 -1.49", "Ta 3.33 -4.83 -1.45", "Ta 3.28 3.13 -1.49", "Ta 7.09 -3.52 -3.71", "Ta -0.53 1.84 -3.70", "Ta 7.04 0.51 -1.46", "Ta 0.45 -4.90 -1.49"]}, "run_times": ["the ground state of a slab in VASP, in PBEsol and then RPBE and then r²SCAN (69 atoms): 1,920 s on 16 vCPUs (AMD EPYC).", "a core hole of a slab in VASP, in PBEsol and then RPBE and then r²SCAN, 5 runs (69 atoms): 2,244 to 2,715 s each on 16 vCPUs (AMD EPYC, Intel Xeon)."]}